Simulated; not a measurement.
{"formula": "Y2MgAl3", "space_group": "P6_3/mmc", "property": "orbital make-up of the electronic states", "method": {"name": "r²SCAN, with Löwdin's projections of the states", "program": "our DFT code", "known_error": "In our tests on 61 crystals, our DFT code and VASP agreed within 0.05 eV on a centre and 1 point on a share nine times in ten, but another choice of orbitals often changes a share by 10 to 60% of itself, and typically moves a centre by 0.1 eV, or by 0.3 for an early metal's d and 0.7 for a metal's p."}, "notes": ["Our DFT code projects the states on free atoms' orbitals, made orthogonal by Löwdin's method, and our own script averages over energy, so counts and shares are approximate.", "A shell's centre is the mean energy of the middle 80% of its filled states, over all its element's atoms, and its marks are the means around their 10% and 90% points. Its count includes its share of the bonds, so a formally empty shell has one too.", "Energies are from the Fermi level, and states are counted down to −17 eV. A shell may have gaps between its marks, so its centre is a mean and needn't be a level. Weight in a distant band can pull a mark far out, and the centre too.", "Densities of states are of both spins, and are converged to about 5%, except beside narrow peaks and in dips. Those at the Fermi level are averaged over about 0.1 eV, so beside a steep edge they take in its tail.", "The rest of the states lies in shells that aren't named, such as most elements' outer s, or in no orbital, as between the atoms. Most metals' empty p shells aren't projected on, so their neighbours' counts and shares take in part of that weight.", "The d shell of Y is wide enough to take in part of the neighbours' states, so its weight in the filled states and at the Fermi level can be too high."], "structure": {"cell": {"a": 5.693, "c": 9.117}, "sites": [["Y", "4f", "1/3", "2/3", 0.0703], ["Mg", "2a", 0, 0, 0], ["Al", "6h", 0.8268, 0.6536, 0.25]], "relaxed_in": "r²SCAN", "starting_structure": "a calculated one from the Alexandria database"}, "values": {"filled_shells": {"Y 4d": {"electrons_per_atom": 2.2, "centre_eV": -1.71, "lower_mark_eV": -4.9, "upper_mark_eV": -0.2}, "Al 3p": {"electrons_per_atom": 2.5, "centre_eV": -2.71, "lower_mark_eV": -6.2, "upper_mark_eV": -0.7}}, "states_at_the_fermi_level_per_eV_per_atom": 0.69, "mean_states_per_eV_per_atom_in_ranges_from_the_fermi_level": {"−1.5 to 0 eV": 0.57, "−0.3 to 0 eV": 0.55, "0 to 0.3 eV": 0.77, "0 to 1.5 eV": 0.52}, "shares_at_the_fermi_level_percent": {"Y 4d": 59, "Al 3p": 24, "the rest": 16}, "states_at_the_fermi_level_per_eV_per_atom_of_its_element": {"Y 4d": 1.22, "Al 3p": 0.33}}, "ground_state": {"method": "r²SCAN", "program": "our DFT code", "energy_above_hull_meV_per_atom": 25, "magnetic_order": "none"}, "notes_on_the_results": {"notes": ["Within 1.5 eV of the Fermi level the density of states, per eV and atom and averaged over about 0.1 eV, is highest (0.79) at +0.15 eV. It stays above half of that from −2.83 to +0.42 eV, which reaches beyond those 1.5 eV. Within 1.5 eV of the Fermi level it is lowest (0.24) at +1.00 eV."]}, "run_times": {"this_property": ["Our DFT code, r²SCAN single point with density of states (12 atoms, 196 k-points, 1,352-point k-mesh for the density of states): 12 s on 16 vCPUs (AMD EPYC)."]}}